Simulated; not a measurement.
{"formula": "Y4Zn2S", "space_group": "C2/m", "property": "magnetic ground state among collinear orders", "method": {"name": "r²SCAN", "program": "dft", "known_error": "On metals with no moment on V to Ni or in an f shell in our tests, it told rightly whether a magnet has a net moment or is an antiferromagnet in 4 of 7, gave moments to 7 of 18 that have no magnetic order, and made weak magnets' moments several times too large. Its competing phases and elements may have used any of our builds. Put on one zero, their energies agreed within 0.13 meV per atom in nine of ten, but about one magnetic run in fifty ended in another state."}, "notes": ["The moments are spins alone, and a site's is that within a sphere whose radius is about 0.4 of its atom's shortest bond.", "A label such as Y1 counts that element's sites, in the structure's order."], "caution": "Some of these results are doubtful; see the notes after them.", "structure": {"cell": {"a": 12.661, "b": 3.89, "c": 8.637, "beta": 125.46}, "sites": [["Y", "4i", 0.0883, 0, 0.376], ["Y", "4i", 0.326, 0, 0.9132], ["Zn", "4i", 0.3866, 0, 0.3275], ["S", "2a", 0, 0, 0]], "relaxed_in": "r²SCAN", "starting_structure": "a calculated one from the Alexandria database"}, "values": {"magnetic_order": "antiferromagnetic", "kind_of_order_is_decided_in_this_method": true, "net_moment_μB_per_formula_unit": 0.0, "site_moments_μB": {"Y1": [0.07, -0.07], "Y2": [0.05, -0.05]}, "list_of_orders": [{"order": "the ground state's order", "energy_meV_per_magnetic_atom": -9.1}, {"order": "parallel spins", "energy_meV_per_magnetic_atom": 0}, {"order": "no moments", "energy_meV_per_magnetic_atom": 4.7}]}, "ground_state": {"method": "r²SCAN", "program": "dft", "energy_above_hull_meV_per_atom": 24}, "notes_on_the_results": {"notes": ["By their coarse meshes of k-points, the list's energies can be several meV off.", "Spins are opposed in all of the Y2–Y2 pairs at 3.62 Å and in all at 3.74 Å. The spins form (001) layers 1.2 to 2.0 Å apart, two up and two down. The pairs that S bridges at over 140° are Y–S–Y at 5.40 Å (180°) and 5.51 Å (180°), all opposed. DFT often gives a metal weak moments that the real one lacks, so this one's may not be real.", "This is the lowest state found from seven collinear starts. The list's distances and energies, per Y, are from rougher runs with fewer k-points, on the structure relaxed from parallel spins. With the two compared states relaxed and with the full k-points, this state lies 10.0 meV per Y below parallel spins. Most of the moment lies outside the spheres of the atoms that count as magnetic, so these energies aren't couplings between those atoms' spins."]}}